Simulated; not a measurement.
{"formula": "LaAl4", "space_group": "Imma", "property": "optical response and colour of a metal", "method": {"name": "r²SCAN", "program": "dft", "known_error": "In our tests on 21 metals, its reflectance near 633 nm missed the measured one by 4 percentage points in the median, but by 19 to 28 in copper, TiN and AuAl₂, and in an earlier test by 38 in VN."}, "notes": ["The spectrum is that of independent particles, without local fields or spin–orbit coupling. The free electrons' damping isn't calculated, but taken as 0.1 eV. The transitions between bands are smeared by 0.1 eV, and their lifetimes, which would smooth peaks and dips, are left out.", "A reflectance is a flat surface's at normal incidence, and the colour is that of its mirror reflection in daylight. They and ε are means over polarisations. The film is free-standing and has that mean ε, and the sunlight is AM1.5G. The sphere is far smaller than the wavelength, and a value for a range is a mean over photon energy.", "r²SCAN misplaces the f levels of La, so the transitions from or to them are unreliable.", "The lowest plasmon is taken as the first energy at which ε₁ rises through zero with an ε₂ under 2, or under 5 if that zero is sharp. The strongest peak of energy loss can lie far higher. Over 8 eV ε₁ often grazes zero, so the plasmon can be many eV wide, and another zero could have counted. Its energy hasn't been tested against measurement."], "values": {"unscreened_plasma_energy_of_free_electrons_eV": 4.03, "least_unscreened_plasma_energy_over_polarisations_eV": 3.06, "polarisation_of_plasmon_and_onset": "along a", "lowest_plasmon_eV": 13.8, "interband_onset_eV": null, "reflectance_percent": {"450 nm": 70, "550 nm": 69, "633 nm": 68, "650 nm": 68}, "permittivity_at_633_nm": {"ε1": -10, "ε2": 35}, "interband_ε2": {"0.5 eV": 80, "0.75 eV": 63, "1 eV": 49, "1.25 eV": 50, "1.5 eV": 45, "2 eV": 34, "3 eV": 14, "5 eV": 7.7}, "plasmonic_quality_−ε1/ε2_at_633_nm": 0.3, "colour_CIELAB": {"L*": 86, "a*": -1, "b*": -1, "C*": 1}, "sunlight_absorbed_by_an_opaque_piece_percent": 31, "daylight_through_a_10_nm_film_percent": 12, "width_of_hyperbolic_range_eV": 0.0, "absorption_of_a_small_sphere_in_water_um2_per_um3": {"400 to 700 nm": 9.6, "700 to 1350 nm": 3.0}, "mean_interband_ε2_from_800_to_2500_nm": 55}, "structure": {"cell": {"a": 4.485, "b": 6.694, "c": 13.903}, "sites": [["La", "4e", 0, 0.25, 0.3831], ["Al", "4a", 0, 0, 0], ["Al", "4e", 0, 0.25, 0.615], ["Al", "8h", 0, 0.0517, 0.8027]], "relaxed_in": "r²SCAN", "starting_structure": "a guess, made by putting other elements into a structure that a learned potential had relaxed, and scaling its cell"}, "ground_state": {"method": "r²SCAN", "program": "dft", "energy_above_hull_meV_per_atom": 43, "magnetic_order": "none"}, "notes_on_the_results": {"notes": ["The free electrons' plasma energy is 4.03 eV (5.2 along a, 3.1 along b and 3.4 along c). The plasmon is given for light polarised along a, where the crystal conducts best. With the transitions between bands, the lowest plasmon lies at 13.80 eV, where that polarisation's ε₁ rises through zero and ε₂, with the free electrons' part, is 0.12.", "For light polarised along a, the ε₂ of the transitions between bands is already over 1 at 0.3 eV, the lowest energy that is looked at, so no onset is given. A clear window, in which it stays under 1 just above the plasmon, is looked for only where the plasmon lies under 5 eV.", "At 633 nm, depending on the polarisation, it reflects 71% along a, 65% along b and 68% along c, a contrast of 6 points.", "The absorption of a small sphere of it in water has no strong, clear peak between 0.5 and 5 eV, but rises to 67 μm² per μm³ by 5 eV. The sphere's plasmon needs ε₁ near −3.5 and a small ε₂.", "From 0.50 eV to 1.41 eV, ε₁ is negative for one polarisation and positive for another. But to count as hyperbolic it has to be larger in size than ε₂ in both, and no such range is 0.05 eV wide. Within that stretch it comes nearest at 1.12 eV, where ε is −12 + 48i along a, 9.9 + 46i along b and 7.9 + 55i along c.", "The remaining notes are on the crystal's structure and ground state.", "Another structure of this formula, one from the Materials Project in space group I4/mmm, lies 38 meV per atom below the crystal."]}, "run_times": {"this_property": ["r²SCAN single point with independent-particle optics (10 atoms, 320 k-points, 160-point k-mesh for the optics, 108 bands, k·p interpolation between the k-points): 2.5 min on 4 vCPUs (Intel Xeon)."]}}